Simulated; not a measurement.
{"formula": "ZrAl2", "space_group": "P6_3/mmc", "property": "relaxed structure and ground state", "method": {"name": "PBE", "program": "VASP 6.6.1", "in_general": "The crystal is relaxed with density functional theory in VASP, a plane-wave PAW code, using PBE, a GGA functional, with spin. DFT starts from a learned potential's guess (PET-MAD or PET-OMat) where that lies near the starting structure, and from the starting structure too where the guess goes far. A few collinear magnetic orders are tried wherever a moment survives, and the relaxation keeps the starting symmetry unless such an order lowers it. All this is at 0 K, for perfectly ordered crystals, without zero-point energy, spin–orbit coupling, a Hubbard U or long-range dispersion forces. VASP gives the energies, forces and stresses, and our own optimiser moves the atoms and the cell, with the stress corrected for the finite cutoff."}, "values": {"volume_Å3_per_atom": 17.74, "density_g_per_cm3": 4.53, "formation_energy_eV_per_atom": -0.544, "band_gap_eV": 0.0, "magnetic_order": "none"}, "structure": {"cell": {"a": 5.294, "c": 8.768}, "sites": [["Zr", "4f", "1/3", "2/3", 0.0648], ["Al", "2a", 0, 0, 0], ["Al", "6h", 0.8292, 0.6584, 0.25]], "relaxed_in": "PBE", "starting_structure": "a calculated one from the Materials Project", "before_relaxation": {"space_group": "P6_3/mmc", "cell": {"a": 5.276, "c": 8.739}, "sites": [["Zr", "4f", "1/3", "2/3", 0.0651], ["Al", "2a", 0, 0, 0], ["Al", "6h", 0.8293, 0.6586, 0.25]]}}, "notes_on_the_results": {"notes": ["Relaxed ZrAl₂: space group P6_3/mmc, 12 atoms in the primitive cell, 17.74 Å³ per atom, 4.53 g/cm³", "Neighbours: Zr has 12 Al (9 at 3.11 and 3 at 3.14 Å) and 4 Zr (1 at 3.25 and 3 at 3.26 Å). Al1 has 6 Al at 2.69 Å and 6 Zr at 3.11 Å [icosahedron]. Al2 has 6 Al (2 at 2.58, 2 at 2.69 and 2 at 2.71 Å) and 6 Zr (4 at 3.11 and 2 at 3.14 Å) [icosahedron].", "Formation energy: −0.544 eV per atom, from hcp Zr (space group P6_3/mmc) and fcc Al (space group Fm-3m).", "Magnetism: no moments. No lower state came from starting with parallel spins.", "Band gap (PBE): none, so it is a metal. The density of states at the Fermi level, averaged over about 0.1 eV, is 0.34 per eV per atom."]}, "run_times": {"this_calculation": ["VASP, PBE single point, 4 runs (12 atoms): from 24 s (48 k-points, spin-polarised, light settings) to 68 s (144 k-points, spin-polarised, light settings) on 16 vCPUs, summing to 2.5 min.", "The learned potential PET-OMat, finite-difference Hessian to precondition DFT's relaxation, 2 runs (12 atoms): 8 to 9 s each on 4 vCPUs (AMD EPYC).", "VASP, PBE relaxation, 2 runs (12 atoms, 2 steps): 73 s (144 k-points) and 81 s (320 k-points) on 16 vCPUs (AMD EPYC).", "VASP, PBE single point with band energies (12 atoms, 320 k-points, bands at 64 k-points): 70 s on 16 vCPUs (AMD EPYC).", "Together these used 1.7 vCPU-hours."]}}